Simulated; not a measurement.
{"formula": "Mg2C3", "space_group": "C2/m", "property": "orbital make-up of the electronic states", "method": {"name": "r²SCAN, with Löwdin's projections of the states", "program": "our DFT code", "known_error": "In our tests on 61 crystals, our DFT code and VASP agreed within 0.05 eV on a centre and 1 point on a share nine times in ten, but another choice of orbitals often changes a share by 10 to 60% of itself, and typically moves a centre by 0.1 eV, or by 0.3 for an early metal's d and 0.7 for a metal's p."}, "notes": ["Our DFT code projects the states on free atoms' orbitals, made orthogonal by Löwdin's method, and our own script averages over energy, so counts and shares are approximate.", "A shell's centre is the mean energy of the middle 80% of its filled states, over all its element's atoms, and its marks are the means around their 10% and 90% points. Its count includes its share of the bonds, so a formally empty shell has one too.", "Energies are from the valence-band top, and states are counted down to −17 eV. A shell may have gaps between its marks, so its centre is a mean and needn't be a level. Weight in a distant band can pull a mark far out, and the centre too.", "The shares of the highest filled and the lowest empty state are means over any states that are degenerate with them. Those within 0.3 eV can differ, since a flatter band nearby can outweigh that state.", "The remaining notes are on the crystal's structure and ground state.", "The gap in r²SCAN is typically 20 to 30% too narrow, by our tests."], "caution": "Some of these results are doubtful; see the notes after them.", "structure": {"cell": {"a": 4.773, "b": 4.678, "c": 5.011, "beta": 104.31}, "sites": [["Mg", "4i", 0.3082, 0, 0.6984], ["C", "2a", 0, 0, 0], ["C", "4i", 0.1957, 0, 0.2386]], "relaxed_in": "r²SCAN", "starting_structure": "a calculated one from the Materials Cloud three-dimensional crystals database, as copied in the data set Massive Atomic Diversity"}, "values": {"filled_shells": {"C 2p": {"electrons_per_atom": 3.7, "centre_eV": -4.59, "lower_mark_eV": -11.1, "upper_mark_eV": -0.8}}, "shares_within_0.3_eV_of_the_valence_band_top_percent": {"C 2p": 94, "the rest": 6}, "shares_within_0.3_eV_of_the_conduction_band_bottom_percent": {"C 2p": 51, "the rest": 49}, "shares_of_the_highest_filled_state_percent": {"C 2p": 96, "the rest": 4}, "shares_of_the_lowest_empty_state_percent": {"C 2p": 64, "the rest": 36}}, "ground_state": {"method": "r²SCAN", "program": "our DFT code", "energy_above_hull_meV_per_atom": 112, "magnetic_order": "none"}, "notes_on_the_results": {"notes": ["The rest of the states lies in shells that aren't named, such as most elements' outer s, or in no orbital, as between the atoms. At the conduction-band bottom it is so large that the named shells are a poor description. Most metals' empty p shells aren't projected on, so their neighbours' counts and shares take in part of that weight.", "The remaining notes are on the crystal's structure and ground state.", "Another structure of this formula, one from the Materials Project in space group Pnnm, lies 53 meV per atom below the crystal."]}, "run_times": {"this_property": ["Our DFT code, r²SCAN single point with density of states (5 atoms, 320 k-points, 3,468-point k-mesh for the density of states): 3 s on 16 vCPUs (AMD EPYC)."]}}